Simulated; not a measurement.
{"formula": "HfZrNi2Sn2", "space_group": "Pm", "property": "spin–orbit splittings at the band edges", "method": {"name": "r²SCAN with spin–orbit coupling", "program": "dft", "known_error": "In our tests on 11 semiconductors with no atom heavier than tellurium, r²SCAN's split-off energies were typically 5% under the measured ones (in Carrier and Wei, arXiv:cond-mat/0403409), while its gaps are usually too narrow, and its spin splittings have had only one test against measurement (Sakano et al., arXiv:1205.3005)."}, "notes": ["The bands, and so the gap, were made self-consistent with spin–orbit coupling, with no atom moved.", "Coordinates of k are in the reciprocal axes of the conventional cell.", "The remaining notes are on the crystal's structure and ground state.", "In an intermetallic compound, boride, carbide or silicide of a transition metal, the gap in r²SCAN can be too wide as well as too narrow."], "structure": {"cell": {"a": 8.62, "b": 4.31, "c": 12.93, "beta": 109.47}, "sites": [["Hf", "1a", 0, 0, 0], ["Hf", "1a", 0.2501, 0, 0.5], ["Hf", "1a", 0.5, 0, 0.9996], ["Hf", "1b", 0.125, 0.5, 0.75], ["Zr", "1a", 0.7498, 0, 0.4998], ["Zr", "1b", 0.375, 0.5, 0.2497], ["Zr", "1b", 0.6251, 0.5, 0.7498], ["Zr", "1b", 0.875, 0.5, 0.25], ["Ni", "1a", 0.0639, 0, 0.6256], ["Ni", "1a", 0.3117, 0, 0.1236], ["Ni", "1a", 0.5614, 0, 0.6247], ["Ni", "1a", 0.8121, 0, 0.1237], ["Ni", "1b", 0.1877, 0.5, 0.3757], ["Ni", "1b", 0.4367, 0.5, 0.8753], ["Ni", "1b", 0.6876, 0.5, 0.3749], ["Ni", "1b", 0.9388, 0.5, 0.8754], ["Sn", "1a", 0.125, 0, 0.2499], ["Sn", "1a", 0.374, 0, 0.7502], ["Sn", "1a", 0.6244, 0, 0.2489], ["Sn", "1a", 0.8766, 0, 0.7506], ["Sn", "1b", 0.0017, 0.5, 0.5009], ["Sn", "1b", 0.2497, 0.5, 0.9992], ["Sn", "1b", 0.4988, 0.5, 0.4999], ["Sn", "1b", 0.7498, 0.5, 0.9996]], "relaxed_in": "r²SCAN", "starting_structure": "a calculated one from the Open Quantum Materials Database"}, "values": {"r²SCAN_gap_without_the_coupling_eV": 0.56, "r²SCAN_gap_with_the_coupling_eV": 0.53, "valence_top_at": "Γ", "conduction_bottom_at": "zone-boundary point k = (0, 0.5, 0.5)", "valence_spin_splitting_meV": 0, "valence_spin_splitting_coefficient_α_eV_Å": "under 0.05", "conduction_spin_splitting_meV": 0, "conduction_spin_splitting_coefficient_α_eV_Å": 0.06}, "ground_state": {"method": "r²SCAN", "program": "dft", "energy_above_hull_meV_per_atom": 0, "magnetic_order": "none"}, "notes_on_the_results": {"notes": ["Without the coupling, the valence edge at Γ has three levels within 2.0 meV. With it, the second pair of levels there lies 38 meV lower than the first, and the third 38 meV lower. The closest fit to one threefold level has a split-off energy of 38 meV, with the reverse of the coupling's sign in p orbitals. That doesn't count as a value, since unrelated levels can fit so small an energy by chance.", "Without the coupling, the conduction edge isn't a threefold level that lies clear of the other bands, so it gets no split-off energy.", "Spins at the valence edge: the band's two branches lie within 1 meV of each other. Near Γ they have no splitting that is linear in k, or one with a coefficient under 0.05 eV Å. The fit gives about 0.014, which is too small to be resolved here.", "Spins at the conduction edge: the band's two branches lie within 1 meV of each other. Near the zone-boundary point k = (0, 0.5, 0.5) they part by 2αk, with a linear coefficient α of 0.06 eV Å across [1 0 2] and next to nothing along it. The two branches carry next to no spin. What they have is about 4% of a full spin, and its share on one axis, 70%, doesn't count."]}, "run_times": {"this_property": ["r²SCAN+SOC single point with band energies (24 atoms, 48 k-points, with a search for the band edges over many further k-points): 5.5 min on 16 vCPUs (AMD EPYC)."]}}